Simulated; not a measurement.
{"material": "amorphous Hf₀.₉Sm₀.₁O₁.₉₅ on 4H-SiC", "family": "amorphous insulators on GaN and silicon carbide", "design": {"channel": "4H-SiC", "host": "Hf", "guest": "Sm", "share": 0.1, "nitrogen": 0}, "what": "one periodic stack of amorphous Hf₀.₉Sm₀.₁O₁.₉₅ and 4H-SiC(0001), with two interfaces", "formula": "Hf32Sm4C120H24O82Si120", "method": "Quenched from the melt with the learned potential PET-MAD, and partly relaxed in r²SCAN (our DFT code) with the channel's inner planes held. The barriers use this stack's line-up, HSE06 edges for the channel, and dielectric-dependent PBE0 edges for the vibrating glass. The channel is two mirrored halves, whose backs are capped with hydrogen and face each other across a gap.", "check_against_measurements": {"summary": "Barriers for holes were compared with 18 photoemission values from three groups, mostly of simple oxides on GaN. A change of insulator within one group's values was 0.63 eV off, against 1.03 eV for predicting no change, but among the metal oxides alone it was hardly better than predicting no change. Barriers for electrons failed the same check (1.6 eV off, no better than no change), and oxynitrides, the interface's own dipole and the other properties are unchecked.", "properties": {"barrier for holes": {"bar": "missed, with an error in a change of 0.63 eV, where 0.5 was allowed and predicting no change gives 1.03", "least_change_taken_as_resolved": "0.65 eV"}}, "failed": {"barrier for electrons": "an error in a change of 1.63 eV, against a bar of 0.50 and 1.60 for predicting no change"}}, "known_limit": "Against 12 measured cases on GaN and SiC, ten of this method's conduction edges were within about 0.8 eV, as often high as low. MgO's was about 3 eV too low, and that of an oxide of Al and Ti 1.5 eV too high. So a change in the barrier for electrons between insulators was no better than predicting none. Where our DFT code holds a lanthanide's 4f shell in the core, it uses pslibrary's PAW files with an added f projector. That projector was set by agreement with VASP, so a repeat in VASP isn't wholly independent.", "caveats": ["The learned potential treated Sm as Y. DFT has Sm with its 4f shell in the core, so the edges leave out any 4f levels.", "By our own rule, a cell is partly crystallised if its cations' strongest Bragg peak is over half a perfect crystal's. Glassy ones have 0.15 to 0.4 of it, and some lie between.", "The hybrid's gaps of these glasses can miss those of real films by about 2 eV either way. Silica's is 9.9 eV against a measured 8.9 (Afanas'ev and Stesmans, 2000), and MgO's barriers on GaN are 2.3 eV for holes and 0.1 for electrons, against a measured 1.2 and 2.8 (Supardan and colleagues, 2019)."], "against_photoemission": "This very pair wasn't compared. In the check's HfO₂ on 4H-SiC, the insulator's conduction edge over the channel's valence edge is 0.23 eV above one group's measured value, and the barrier for holes is 0.57 eV above one group's measured value. This design may miss by another amount.", "quench_ps": 13.8, "partly_crystallised": false, "strongest_bragg_peak_of_the_cations": 0.262, "barriers_ev": {"electrons": 0.948, "holes": 2.153}, "r2scan_gap_at_one_k_point_ev": 2.642, "largest_force_left_ev_angstrom": 0.117, "structure_from_learned_potential": {"lattice_angstrom": [[9.228, 5.328, 0.0], [-9.228, 5.328, 0.0], [0.0, 0.0, 46.636]], "sites_fractional": [["Si", 0.0017, 0.505, 0.5868], ["Si", 0.168, 0.8403, 0.5892], ["Si", 0.0034, 0.0105, 0.5872], ["Si", 0.1702, 0.3407, 0.5856], ["Si", 0.3348, 0.6723, 0.5881], ["Si", 0.3362, 0.1726, 0.5887], ["Si", 0.5019, 0.504, 0.5879], ["Si", 0.6674, 0.8344, 0.5875], ["Si", 0.5035, 0.0044, 0.5887], ["Si", 0.6659, 0.3372, 0.5874], ["Si", 0.8351, 0.6686, 0.5856], ["Si", 0.8339, 0.1743, 0.5878], ["C", 0.1689, 0.6736, 0.5746], ["C", 0.3363, 0.0046, 0.5754], ["C", 0.1705, 0.1722, 0.5735], ["C", 0.3373, 0.5075, 0.5741], ["C", 0.502, 0.8373, 0.5746], ["C", 0.5002, 0.3375, 0.5741], ["C", 0.6672, 0.6695, 0.5736], ["C", 0.8332, 0.0048, 0.575], ["C", 0.6672, 0.1702, 0.5744], ["C", 0.834, 0.5012, 0.5735], ["C", 0.0026, 0.8407, 0.5746], ["C", 0.0004, 0.337, 0.5734], ["Si", 0.1673, 0.6683, 0.5339], ["Si", 0.3339, 0.0007, 0.5344], ["Si", 0.1676, 0.1673, 0.5334], ["Si", 0.3344, 0.5016, 0.5336], ["Si", 0.5001, 0.8339, 0.5339], ["Si", 0.4997, 0.3339, 0.5338], ["Si", 0.6662, 0.6669, 0.5334], ["Si", 0.8332, 0.0008, 0.5339], ["Si", 0.6666, 0.167, 0.5338], ["Si", 0.8332, 0.4996, 0.5334], ["Si", 0.001, 0.835, 0.5338], ["Si", 0.9995, 0.3337, 0.5333], ["C", 0.1667, 0.5, 0.5203], ["C", 0.3333, 0.8333, 0.5203], ["C", 0.1667, 1.0, 0.5203], ["C", 0.3333, 0.3333, 0.5203], ["C", 0.5, 0.6667, 0.5203], ["C", 0.5, 0.1667, 0.5203], ["C", 0.6667, 0.5, 0.5203], ["C", 0.8333, 0.8333, 0.5203], ["C", 0.6667, 1.0, 0.5203], ["C", 0.8333, 0.3333, 0.5203], ["C", 0.0, 0.6667, 0.5203], ["C", 0.0, 0.1667, 0.5203], ["Si", 0.1667, 0.5, 0.4796], ["Si", 0.3333, 0.8333, 0.4796], ["Si", 0.1667, 1.0, 0.4796], ["Si", 0.3333, 0.3333, 0.4796], ["Si", 0.5, 0.6667, 0.4796], ["Si", 0.5, 0.1667, 0.4796], ["Si", 0.6667, 0.5, 0.4796], ["Si", 0.8333, 0.8333, 0.4796], ["Si", 0.6667, 1.0, 0.4796], ["Si", 0.8333, 0.3333, 0.4796], ["Si", 0.0, 0.6667, 0.4796], ["Si", 0.0, 0.1667, 0.4796], ["C", 0.1667, 0.6667, 0.4661], ["C", 0.3333, 0.0, 0.4661], ["C", 0.1667, 0.1667, 0.4661], ["C", 0.3333, 0.5, 0.4661], ["C", 0.5, 0.8333, 0.4661], ["C", 0.5, 0.3333, 0.4661], ["C", 0.6667, 0.6667, 0.4661], ["C", 0.8333, 0.0, 0.4661], ["C", 0.6667, 0.1667, 0.4661], ["C", 0.8333, 0.5, 0.4661], ["C", 0.0, 0.8333, 0.4661], ["C", 0.0, 0.3333, 0.4661], ["Si", 0.1667, 0.6667, 0.4256], ["Si", 0.3333, 0.0, 0.4256], ["Si", 0.1667, 0.1667, 0.4256], ["Si", 0.3333, 0.5, 0.4256], ["Si", 0.5, 0.8333, 0.4256], ["Si", 0.5, 0.3333, 0.4256], ["Si", 0.6667, 0.6667, 0.4256], ["Si", 0.8333, 0.0, 0.4256], ["Si", 0.6667, 0.1667, 0.4256], ["Si", 0.8333, 0.5, 0.4256], ["Si", 0.0, 0.8333, 0.4256], ["Si", 0.0, 0.3333, 0.4256], ["C", 1.0, 0.5, 0.4123], ["C", 0.1667, 0.8333, 0.4123], ["C", 0.0, 0.0, 0.4123], ["C", 0.1667, 0.3333, 0.4123], ["C", 0.3333, 0.6667, 0.4123], ["C", 0.3333, 0.1667, 0.4123], ["C", 0.5, 0.5, 0.4123], ["C", 0.6667, 0.8333, 0.4123], ["C", 0.5, 1.0, 0.4123], ["C", 0.6667, 0.3333, 0.4123], ["C", 0.8333, 0.6667, 0.4123], ["C", 0.8333, 0.1667, 0.4123], ["Si", 1.0, 0.5, 0.3717], ["Si", 0.1667, 0.8333, 0.3717], ["Si", 0.0, 0.0, 0.3717], ["Si", 0.1667, 0.3333, 0.3717], ["Si", 0.3333, 0.6667, 0.3717], ["Si", 0.3333, 0.1667, 0.3717], ["Si", 0.5, 0.5, 0.3717], ["Si", 0.6667, 0.8333, 0.3717], ["Si", 0.5, 1.0, 0.3717], ["Si", 0.6667, 0.3333, 0.3717], ["Si", 0.8333, 0.6667, 0.3717], ["Si", 0.8333, 0.1667, 0.3717], ["C", 0.1667, 0.6667, 0.3581], ["C", 0.3333, 0.0, 0.3581], ["C", 0.1667, 0.1667, 0.3581], ["C", 0.3333, 0.5, 0.3581], ["C", 0.5, 0.8333, 0.3581], ["C", 0.5, 0.3333, 0.3581], ["C", 0.6667, 0.6667, 0.3581], ["C", 0.8333, 0.0, 0.3581], ["C", 0.6667, 0.1667, 0.3581], ["C", 0.8333, 0.5, 0.3581], ["C", 0.0, 0.8333, 0.3581], ["C", 0.0, 0.3333, 0.3581], ["H", 0.1667, 0.6667, 0.3352], ["H", 0.3333, 0.0, 0.3352], ["H", 0.1667, 0.1667, 0.3352], ["H", 0.3333, 0.5, 0.3352], ["H", 0.5, 0.8333, 0.3352], ["H", 0.5, 0.3333, 0.3352], ["H", 0.6667, 0.6667, 0.3352], ["H", 0.8333, 0.0, 0.3352], ["H", 0.6667, 0.1667, 0.3352], ["H", 0.8333, 0.5, 0.3352], ["H", 0.0, 0.8333, 0.3352], ["H", 0.0, 0.3333, 0.3352], ["Si", 0.9978, 0.4983, 0.0003], ["Si", 0.1654, 0.8337, 0.0002], ["Si", 0.9968, 0.0077, 0.997], ["Si", 0.1678, 0.3354, 0.9999], ["Si", 0.3281, 0.663, 0.9964], ["Si", 0.3254, 0.1653, 0.0021], ["Si", 0.4989, 0.5021, 0.0002], ["Si", 0.663, 0.8368, 0.998], ["Si", 0.4935, 0.003, 0.0002], ["Si", 0.6634, 0.3358, 0.0002], ["Si", 0.8313, 0.6691, 0.9993], ["Si", 0.8258, 0.1649, 0.9996], ["C", 0.1652, 0.6653, 0.0126], ["C", 0.3294, 0.0002, 0.0145], ["C", 0.1617, 0.1682, 0.0139], ["C", 0.3322, 0.5026, 0.0131], ["C", 0.4936, 0.8328, 0.0114], ["C", 0.4974, 0.3343, 0.0136], ["C", 0.6653, 0.6704, 0.0124], ["C", 0.8288, 0.0003, 0.0128], ["C", 0.6622, 0.1685, 0.0134], ["C", 0.831, 0.5009, 0.0133], ["C", 0.9985, 0.8379, 0.0116], ["C", 0.9971, 0.3308, 0.0127], ["Si", 0.1671, 0.6663, 0.0535], ["Si", 0.3327, 0.9997, 0.0544], ["Si", 0.1651, 0.1667, 0.054], ["Si", 0.3331, 0.5009, 0.0537], ["Si", 0.4984, 0.8326, 0.053], ["Si", 0.4999, 0.3338, 0.0541], ["Si", 0.6667, 0.6679, 0.0534], ["Si", 0.8327, 0.9998, 0.0534], ["Si", 0.666, 0.1669, 0.054], ["Si", 0.8329, 0.5002, 0.0539], ["Si", 0.9996, 0.8346, 0.0531], ["Si", 0.9995, 0.3324, 0.0537], ["C", 0.1667, 0.5, 0.0674], ["C", 0.3333, 0.8333, 0.0674], ["C", 0.1667, 1.0, 0.0674], ["C", 0.3333, 0.3333, 0.0674], ["C", 0.5, 0.6667, 0.0674], ["C", 0.5, 0.1667, 0.0674], ["C", 0.6667, 0.5, 0.0674], ["C", 0.8333, 0.8333, 0.0674], ["C", 0.6667, 1.0, 0.0674], ["C", 0.8333, 0.3333, 0.0674], ["C", 0.0, 0.6667, 0.0674], ["C", 0.0, 0.1667, 0.0674], ["Si", 0.1667, 0.5, 0.108], ["Si", 0.3333, 0.8333, 0.108], ["Si", 0.1667, 1.0, 0.108], ["Si", 0.3333, 0.3333, 0.108], ["Si", 0.5, 0.6667, 0.108], ["Si", 0.5, 0.1667, 0.108], ["Si", 0.6667, 0.5, 0.108], ["Si", 0.8333, 0.8333, 0.108], ["Si", 0.6667, 1.0, 0.108], ["Si", 0.8333, 0.3333, 0.108], ["Si", 0.0, 0.6667, 0.108], ["Si", 0.0, 0.1667, 0.108], ["C", 0.1667, 0.6667, 0.1215], ["C", 0.3333, 0.0, 0.1215], ["C", 0.1667, 0.1667, 0.1215], ["C", 0.3333, 0.5, 0.1215], ["C", 0.5, 0.8333, 0.1215], ["C", 0.5, 0.3333, 0.1215], ["C", 0.6667, 0.6667, 0.1215], ["C", 0.8333, 0.0, 0.1215], ["C", 0.6667, 0.1667, 0.1215], ["C", 0.8333, 0.5, 0.1215], ["C", 0.0, 0.8333, 0.1215], ["C", 0.0, 0.3333, 0.1215], ["Si", 0.1667, 0.6667, 0.162], ["Si", 0.3333, 0.0, 0.162], ["Si", 0.1667, 0.1667, 0.162], ["Si", 0.3333, 0.5, 0.162], ["Si", 0.5, 0.8333, 0.162], ["Si", 0.5, 0.3333, 0.162], ["Si", 0.6667, 0.6667, 0.162], ["Si", 0.8333, 0.0, 0.162], ["Si", 0.6667, 0.1667, 0.162], ["Si", 0.8333, 0.5, 0.162], ["Si", 0.0, 0.8333, 0.162], ["Si", 0.0, 0.3333, 0.162], ["C", 1.0, 0.5, 0.1754], ["C", 0.1667, 0.8333, 0.1754], ["C", 0.0, 0.0, 0.1754], ["C", 0.1667, 0.3333, 0.1754], ["C", 0.3333, 0.6667, 0.1754], ["C", 0.3333, 0.1667, 0.1754], ["C", 0.5, 0.5, 0.1754], ["C", 0.6667, 0.8333, 0.1754], ["C", 0.5, 1.0, 0.1754], ["C", 0.6667, 0.3333, 0.1754], ["C", 0.8333, 0.6667, 0.1754], ["C", 0.8333, 0.1667, 0.1754], ["Si", 1.0, 0.5, 0.216], ["Si", 0.1667, 0.8333, 0.216], ["Si", 0.0, 0.0, 0.216], ["Si", 0.1667, 0.3333, 0.216], ["Si", 0.3333, 0.6667, 0.216], ["Si", 0.3333, 0.1667, 0.216], ["Si", 0.5, 0.5, 0.216], ["Si", 0.6667, 0.8333, 0.216], ["Si", 0.5, 1.0, 0.216], ["Si", 0.6667, 0.3333, 0.216], ["Si", 0.8333, 0.6667, 0.216], ["Si", 0.8333, 0.1667, 0.216], ["C", 0.1667, 0.6667, 0.2295], ["C", 0.3333, 0.0, 0.2295], ["C", 0.1667, 0.1667, 0.2295], ["C", 0.3333, 0.5, 0.2295], ["C", 0.5, 0.8333, 0.2295], ["C", 0.5, 0.3333, 0.2295], ["C", 0.6667, 0.6667, 0.2295], ["C", 0.8333, 0.0, 0.2295], ["C", 0.6667, 0.1667, 0.2295], ["C", 0.8333, 0.5, 0.2295], ["C", 0.0, 0.8333, 0.2295], ["C", 0.0, 0.3333, 0.2295], ["H", 0.1667, 0.6667, 0.2524], ["H", 0.3333, 0.0, 0.2524], ["H", 0.1667, 0.1667, 0.2524], ["H", 0.3333, 0.5, 0.2524], ["H", 0.5, 0.8333, 0.2524], ["H", 0.5, 0.3333, 0.2524], ["H", 0.6667, 0.6667, 0.2524], ["H", 0.8333, 0.0, 0.2524], ["H", 0.6667, 0.1667, 0.2524], ["H", 0.8333, 0.5, 0.2524], ["H", 0.0, 0.8333, 0.2524], ["H", 0.0, 0.3333, 0.2524], ["O", 0.9361, 0.8578, 0.6659], ["O", 0.8894, 0.4008, 0.8525], ["Hf", 0.5755, 0.6217, 0.7133], ["O", 0.5627, 0.8085, 0.8442], ["Hf", 0.3529, 0.4835, 0.9368], ["O", 0.1216, 0.4084, 0.6711], ["O", 0.1752, 0.9727, 0.8489], ["Hf", 0.5071, 0.3042, 0.8205], ["O", 0.6547, 0.327, 0.6221], ["O", 0.4219, 0.9288, 0.8612], ["Sm", 0.575, 0.4731, 0.8815], ["O", 0.0608, 0.2504, 0.8364], ["O", 0.9284, 0.3871, 0.9085], ["O", 0.5933, 0.8169, 0.7293], ["Hf", 0.1976, 0.9247, 0.8097], ["O", 0.3886, 0.4541, 0.6897], ["O", 0.7719, 0.6576, 0.7235], ["O", 0.2066, 0.2042, 0.6652], ["O", 0.3015, 0.0054, 0.9123], ["Hf", 0.222, 0.8068, 0.7078], ["Hf", 0.7732, 0.9978, 0.7098], ["O", 0.5853, 0.5128, 0.8332], ["O", 0.1841, 0.3454, 0.9056], ["O", 0.7921, 0.0865, 0.9078], ["Hf", 0.7517, 0.2395, 0.8865], ["O", 0.9015, 0.9574, 0.733], ["Hf", 0.3063, 0.3766, 0.7645], ["O", 0.6565, 0.8522, 0.963], ["O", 0.5003, 0.2246, 0.6756], ["Hf", 0.6693, 0.2178, 0.6556], ["O", 0.5896, 0.149, 0.9143], ["O", 0.1849, 0.8339, 0.9656], ["O", 0.0396, 0.7266, 0.7339], ["O", 0.932, 0.4203, 0.7941], ["Hf", 0.8477, 0.5203, 0.7086], ["O", 0.9174, 0.659, 0.8509], ["O", 0.3211, 0.6446, 0.96], ["Hf", 0.4157, 0.7336, 0.8774], ["O", 0.3491, 0.2873, 0.7969], ["O", 0.301, 0.7543, 0.7436], ["Hf", 0.1499, 0.588, 0.6535], ["O", 0.452, 0.8432, 0.9158], ["O", 0.0496, 0.6418, 0.6831], ["O", 0.6493, 0.5329, 0.675], ["Hf", 0.2436, 0.8043, 0.9284], ["O", 0.3269, 0.5494, 0.8494], ["Hf", 0.635, 0.9915, 0.9379], ["O", 0.7216, 0.1049, 0.737], ["O", 0.338, 0.6834, 0.6237], ["Hf", 0.1395, 0.9847, 0.653], ["O", 0.8404, 0.187, 0.6239], ["Sm", 0.4841, 0.6375, 0.8119], ["O", 0.6814, 0.3851, 0.7951], ["Hf", 0.2194, 0.3489, 0.8637], ["O", 0.9967, 0.0374, 0.9629], ["O", 0.8265, 0.6536, 0.9643], ["O", 0.1806, 0.3465, 0.9642], ["Hf", 0.468, 0.2, 0.94], ["O", 0.1115, 0.968, 0.7776], ["O", 0.4932, 0.0212, 0.9644], ["Hf", 0.8732, 0.5785, 0.8121], ["O", 0.0228, 0.6866, 0.9194], ["O", 0.7241, 0.1387, 0.7965], ["O", 0.5066, 0.1231, 0.7593], ["Hf", 0.3574, 0.0719, 0.8712], ["O", 0.6285, 0.7767, 0.6781], ["O", 0.5044, 0.5021, 0.6233], ["O", 0.9082, 0.436, 0.7396], ["O", 0.0137, 0.041, 0.6226], ["Hf", 0.5164, 0.8493, 0.6525], ["O", 0.8313, 0.6622, 0.6198], ["Hf", 0.5058, 0.9239, 0.7508], ["O", 0.6593, 0.0348, 0.673], ["O", 0.1665, 0.8536, 0.6245], ["O", 0.8143, 0.372, 0.6776], ["O", 0.2783, 0.5176, 0.7883], ["O", 0.3355, 0.1767, 0.6238], ["O", 0.7628, 0.4821, 0.9003], ["O", 0.9618, 0.15, 0.6885], ["Hf", 0.5633, 0.9877, 0.8263], ["O", 0.3292, 0.7564, 0.6751], ["Hf", 0.9407, 0.8213, 0.754], ["O", 0.645, 0.3479, 0.7272], ["Hf", 0.4477, 0.1751, 0.7208], ["O", 0.2162, 0.9753, 0.6905], ["O", 0.1705, 0.3498, 0.6201], ["Hf", 0.7477, 0.7151, 0.6514], ["O", 0.7411, 0.1169, 0.8511], ["Sm", 0.1221, 0.5637, 0.7656], ["O", 0.206, 0.674, 0.8871], ["O", 0.4974, 0.8497, 0.7918], ["Hf", 0.0173, 0.2131, 0.6466], ["Hf", 0.1765, 0.3008, 0.7031], ["O", 0.4677, 0.5985, 0.9005], ["O", 0.6607, 0.8214, 0.6233], ["Hf", 0.8935, 0.2648, 0.824], ["Hf", 0.4381, 0.357, 0.656], ["O", 0.5731, 0.2497, 0.861], ["O", 0.4325, 0.9816, 0.7137], ["O", 0.3524, 0.2713, 0.8588], ["O", 0.83, 0.702, 0.7876], ["O", 0.8071, 0.1587, 0.9642], ["O", 0.0947, 0.71, 0.8011], ["O", 0.2936, 0.2341, 0.7291], ["O", 0.4896, 0.5317, 0.751], ["O", 0.3172, 0.1583, 0.9675], ["O", 0.991, 0.4892, 0.9653], ["Hf", 0.9835, 0.5754, 0.8817], ["Hf", 0.7324, 0.2799, 0.7627], ["O", 0.6597, 0.3405, 0.9634], ["O", 0.4422, 0.3408, 0.9174], ["O", 0.4944, 0.5009, 0.9652], ["O", 0.5196, 0.0038, 0.6242], ["Sm", 0.9938, 0.2027, 0.9357], ["Hf", 0.8531, 0.5152, 0.9416], ["O", 0.4179, 0.0666, 0.8158], ["O", 0.1523, 0.387, 0.7386], ["O", 0.0122, 0.5123, 0.6214]]}, "structure_after_r2scan": {"lattice_angstrom": [[9.228, 5.328, 0.0], [-9.228, 5.328, 0.0], [0.0, 0.0, 46.636]], "sites_fractional": [["Si", 0.002, 0.5012, 0.5875], ["Si", 0.168, 0.8362, 0.5891], ["Si", 0.0031, 0.0044, 0.5874], ["Si", 0.1691, 0.3363, 0.5867], ["Si", 0.3346, 0.6675, 0.5879], ["Si", 0.3372, 0.1689, 0.5881], ["Si", 0.5033, 0.4997, 0.5885], ["Si", 0.6673, 0.8293, 0.5877], ["Si", 0.5032, 0.9987, 0.5891], ["Si", 0.6654, 0.3327, 0.588], ["Si", 0.8371, 0.6654, 0.5857], ["Si", 0.8349, 0.1695, 0.5879], ["C", 0.1687, 0.6696, 0.5748], ["C", 0.3368, 0.0007, 0.5755], ["C", 0.1697, 0.1688, 0.5741], ["C", 0.3371, 0.5022, 0.5748], ["C", 0.5021, 0.833, 0.5748], ["C", 0.5015, 0.3346, 0.5741], ["C", 0.6682, 0.6655, 0.5739], ["C", 0.8334, 0.0004, 0.5753], ["C", 0.6675, 0.1664, 0.5749], ["C", 0.8341, 0.4971, 0.5739], ["C", 0.003, 0.837, 0.5743], ["C", 0.0009, 0.3337, 0.5739], ["Si", 0.1671, 0.6676, 0.534], ["Si", 0.3341, 0.9999, 0.5343], ["Si", 0.1673, 0.1669, 0.5337], ["Si", 0.3343, 0.5004, 0.5339], ["Si", 0.5001, 0.8332, 0.5339], ["Si", 0.5002, 0.3337, 0.5338], ["Si", 0.6662, 0.666, 0.5336], ["Si", 0.8331, 1.0, 0.534], ["Si", 0.6667, 0.1665, 0.534], ["Si", 0.8331, 0.4987, 0.5336], ["Si", 0.0011, 0.8345, 0.5337], ["Si", 0.9997, 0.3332, 0.5336], ["C", 0.1667, 0.5, 0.5203], ["C", 0.3333, 0.8333, 0.5203], ["C", 0.1667, 1.0, 0.5203], ["C", 0.3333, 0.3333, 0.5203], ["C", 0.5, 0.6667, 0.5203], ["C", 0.5, 0.1667, 0.5203], ["C", 0.6667, 0.5, 0.5203], ["C", 0.8333, 0.8333, 0.5203], ["C", 0.6667, 1.0, 0.5203], ["C", 0.8333, 0.3333, 0.5203], ["C", 0.0, 0.6667, 0.5203], ["C", 0.0, 0.1667, 0.5203], ["Si", 0.1667, 0.5, 0.4796], ["Si", 0.3333, 0.8333, 0.4796], ["Si", 0.1667, 1.0, 0.4796], ["Si", 0.3333, 0.3333, 0.4796], ["Si", 0.5, 0.6667, 0.4796], ["Si", 0.5, 0.1667, 0.4796], ["Si", 0.6667, 0.5, 0.4796], ["Si", 0.8333, 0.8333, 0.4796], ["Si", 0.6667, 1.0, 0.4796], ["Si", 0.8333, 0.3333, 0.4796], ["Si", 0.0, 0.6667, 0.4796], ["Si", 0.0, 0.1667, 0.4796], ["C", 0.1667, 0.6667, 0.4661], ["C", 0.3333, 0.0, 0.4661], ["C", 0.1667, 0.1667, 0.4661], ["C", 0.3333, 0.5, 0.4661], ["C", 0.5, 0.8333, 0.4661], ["C", 0.5, 0.3333, 0.4661], ["C", 0.6667, 0.6667, 0.4661], ["C", 0.8333, 0.0, 0.4661], ["C", 0.6667, 0.1667, 0.4661], ["C", 0.8333, 0.5, 0.4661], ["C", 0.0, 0.8333, 0.4661], ["C", 0.0, 0.3333, 0.4661], ["Si", 0.1667, 0.6667, 0.4256], ["Si", 0.3333, 0.0, 0.4256], ["Si", 0.1667, 0.1667, 0.4256], ["Si", 0.3333, 0.5, 0.4256], ["Si", 0.5, 0.8333, 0.4256], ["Si", 0.5, 0.3333, 0.4256], ["Si", 0.6667, 0.6667, 0.4256], ["Si", 0.8333, 0.0, 0.4256], ["Si", 0.6667, 0.1667, 0.4256], ["Si", 0.8333, 0.5, 0.4256], ["Si", 0.0, 0.8333, 0.4256], ["Si", 0.0, 0.3333, 0.4256], ["C", 1.0, 0.5, 0.4123], ["C", 0.1667, 0.8333, 0.4123], ["C", 0.0, 0.0, 0.4123], ["C", 0.1667, 0.3333, 0.4123], ["C", 0.3333, 0.6667, 0.4123], ["C", 0.3333, 0.1667, 0.4123], ["C", 0.5, 0.5, 0.4123], ["C", 0.6667, 0.8333, 0.4123], ["C", 0.5, 1.0, 0.4123], ["C", 0.6667, 0.3333, 0.4123], ["C", 0.8333, 0.6667, 0.4123], ["C", 0.8333, 0.1667, 0.4123], ["Si", 1.0, 0.5, 0.3717], ["Si", 0.1667, 0.8333, 0.3717], ["Si", 0.0, 0.0, 0.3717], ["Si", 0.1667, 0.3333, 0.3717], ["Si", 0.3333, 0.6667, 0.3717], ["Si", 0.3333, 0.1667, 0.3717], ["Si", 0.5, 0.5, 0.3717], ["Si", 0.6667, 0.8333, 0.3717], ["Si", 0.5, 1.0, 0.3717], ["Si", 0.6667, 0.3333, 0.3717], ["Si", 0.8333, 0.6667, 0.3717], ["Si", 0.8333, 0.1667, 0.3717], ["C", 0.1667, 0.6667, 0.3581], ["C", 0.3333, 0.0, 0.3581], ["C", 0.1667, 0.1667, 0.3581], ["C", 0.3333, 0.5, 0.3581], ["C", 0.5, 0.8333, 0.3581], ["C", 0.5, 0.3333, 0.3581], ["C", 0.6667, 0.6667, 0.3581], ["C", 0.8333, 0.0, 0.3581], ["C", 0.6667, 0.1667, 0.3581], ["C", 0.8333, 0.5, 0.3581], ["C", 0.0, 0.8333, 0.3581], ["C", 0.0, 0.3333, 0.3581], ["H", 0.1667, 0.6667, 0.3352], ["H", 0.3333, 0.0, 0.3352], ["H", 0.1667, 0.1667, 0.3352], ["H", 0.3333, 0.5, 0.3352], ["H", 0.5, 0.8333, 0.3352], ["H", 0.5, 0.3333, 0.3352], ["H", 0.6667, 0.6667, 0.3352], ["H", 0.8333, 0.0, 0.3352], ["H", 0.6667, 0.1667, 0.3352], ["H", 0.8333, 0.5, 0.3352], ["H", 0.0, 0.8333, 0.3352], ["H", 0.0, 0.3333, 0.3352], ["Si", 0.9983, 0.4956, 0.0008], ["Si", 0.1637, 0.8333, 0.0007], ["Si", 0.9978, 0.0024, 0.9981], ["Si", 0.1697, 0.3348, 0.9986], ["Si", 0.3276, 0.6666, 0.999], ["Si", 0.3301, 0.1681, 0.0009], ["Si", 0.4999, 0.5014, 0.0003], ["Si", 0.664, 0.8315, 0.9998], ["Si", 0.4952, 0.9977, 0.0009], ["Si", 0.6642, 0.3322, 0.9999], ["Si", 0.8327, 0.6664, 0.9996], ["Si", 0.8258, 0.1593, 0.9987], ["C", 0.1629, 0.6652, 0.0138], ["C", 0.3311, 0.0007, 0.0137], ["C", 0.1649, 0.1676, 0.0132], ["C", 0.3324, 0.502, 0.0128], ["C", 0.4963, 0.8317, 0.0131], ["C", 0.4994, 0.3339, 0.0135], ["C", 0.6667, 0.6667, 0.013], ["C", 0.8301, 0.9977, 0.0133], ["C", 0.6633, 0.1654, 0.0129], ["C", 0.8312, 0.498, 0.0133], ["C", 0.9976, 0.8346, 0.0126], ["C", 0.9978, 0.3276, 0.0121], ["Si", 0.166, 0.6663, 0.054], ["Si", 0.3329, 0.0001, 0.0541], ["Si", 0.166, 0.1669, 0.0536], ["Si", 0.3328, 0.5003, 0.0536], ["Si", 0.4991, 0.8328, 0.0538], ["Si", 0.5002, 0.3335, 0.054], ["Si", 0.667, 0.6669, 0.0537], ["Si", 0.833, 0.9997, 0.0535], ["Si", 0.6662, 0.1664, 0.0538], ["Si", 0.8327, 0.4996, 0.0539], ["Si", 0.9992, 0.8337, 0.0535], ["Si", 0.9997, 0.3314, 0.0534], ["C", 0.1667, 0.5, 0.0674], ["C", 0.3333, 0.8333, 0.0674], ["C", 0.1667, 1.0, 0.0674], ["C", 0.3333, 0.3333, 0.0674], ["C", 0.5, 0.6667, 0.0674], ["C", 0.5, 0.1667, 0.0674], ["C", 0.6667, 0.5, 0.0674], ["C", 0.8333, 0.8333, 0.0674], ["C", 0.6667, 1.0, 0.0674], ["C", 0.8333, 0.3333, 0.0674], ["C", 0.0, 0.6667, 0.0674], ["C", 0.0, 0.1667, 0.0674], ["Si", 0.1667, 0.5, 0.108], ["Si", 0.3333, 0.8333, 0.108], ["Si", 0.1667, 1.0, 0.108], ["Si", 0.3333, 0.3333, 0.108], ["Si", 0.5, 0.6667, 0.108], ["Si", 0.5, 0.1667, 0.108], ["Si", 0.6667, 0.5, 0.108], ["Si", 0.8333, 0.8333, 0.108], ["Si", 0.6667, 1.0, 0.108], ["Si", 0.8333, 0.3333, 0.108], ["Si", 0.0, 0.6667, 0.108], ["Si", 0.0, 0.1667, 0.108], ["C", 0.1667, 0.6667, 0.1215], ["C", 0.3333, 0.0, 0.1215], ["C", 0.1667, 0.1667, 0.1215], ["C", 0.3333, 0.5, 0.1215], ["C", 0.5, 0.8333, 0.1215], ["C", 0.5, 0.3333, 0.1215], ["C", 0.6667, 0.6667, 0.1215], ["C", 0.8333, 0.0, 0.1215], ["C", 0.6667, 0.1667, 0.1215], ["C", 0.8333, 0.5, 0.1215], ["C", 0.0, 0.8333, 0.1215], ["C", 0.0, 0.3333, 0.1215], ["Si", 0.1667, 0.6667, 0.162], ["Si", 0.3333, 0.0, 0.162], ["Si", 0.1667, 0.1667, 0.162], ["Si", 0.3333, 0.5, 0.162], ["Si", 0.5, 0.8333, 0.162], ["Si", 0.5, 0.3333, 0.162], ["Si", 0.6667, 0.6667, 0.162], ["Si", 0.8333, 0.0, 0.162], ["Si", 0.6667, 0.1667, 0.162], ["Si", 0.8333, 0.5, 0.162], ["Si", 0.0, 0.8333, 0.162], ["Si", 0.0, 0.3333, 0.162], ["C", 1.0, 0.5, 0.1754], ["C", 0.1667, 0.8333, 0.1754], ["C", 0.0, 0.0, 0.1754], ["C", 0.1667, 0.3333, 0.1754], ["C", 0.3333, 0.6667, 0.1754], ["C", 0.3333, 0.1667, 0.1754], ["C", 0.5, 0.5, 0.1754], ["C", 0.6667, 0.8333, 0.1754], ["C", 0.5, 1.0, 0.1754], ["C", 0.6667, 0.3333, 0.1754], ["C", 0.8333, 0.6667, 0.1754], ["C", 0.8333, 0.1667, 0.1754], ["Si", 1.0, 0.5, 0.216], ["Si", 0.1667, 0.8333, 0.216], ["Si", 0.0, 0.0, 0.216], ["Si", 0.1667, 0.3333, 0.216], ["Si", 0.3333, 0.6667, 0.216], ["Si", 0.3333, 0.1667, 0.216], ["Si", 0.5, 0.5, 0.216], ["Si", 0.6667, 0.8333, 0.216], ["Si", 0.5, 1.0, 0.216], ["Si", 0.6667, 0.3333, 0.216], ["Si", 0.8333, 0.6667, 0.216], ["Si", 0.8333, 0.1667, 0.216], ["C", 0.1667, 0.6667, 0.2295], ["C", 0.3333, 0.0, 0.2295], ["C", 0.1667, 0.1667, 0.2295], ["C", 0.3333, 0.5, 0.2295], ["C", 0.5, 0.8333, 0.2295], ["C", 0.5, 0.3333, 0.2295], ["C", 0.6667, 0.6667, 0.2295], ["C", 0.8333, 0.0, 0.2295], ["C", 0.6667, 0.1667, 0.2295], ["C", 0.8333, 0.5, 0.2295], ["C", 0.0, 0.8333, 0.2295], ["C", 0.0, 0.3333, 0.2295], ["H", 0.1667, 0.6667, 0.2524], ["H", 0.3333, 0.0, 0.2524], ["H", 0.1667, 0.1667, 0.2524], ["H", 0.3333, 0.5, 0.2524], ["H", 0.5, 0.8333, 0.2524], ["H", 0.5, 0.3333, 0.2524], ["H", 0.6667, 0.6667, 0.2524], ["H", 0.8333, 0.0, 0.2524], ["H", 0.6667, 0.1667, 0.2524], ["H", 0.8333, 0.5, 0.2524], ["H", 0.0, 0.8333, 0.2524], ["H", 0.0, 0.3333, 0.2524], ["O", 0.9186, 0.8328, 0.6678], ["O", 0.8757, 0.3427, 0.8508], ["Hf", 0.5753, 0.5839, 0.7138], ["O", 0.5645, 0.7617, 0.8436], ["Hf", 0.3651, 0.4083, 0.9338], ["O", 0.1234, 0.3804, 0.6739], ["O", 0.1744, 0.9279, 0.8512], ["Hf", 0.5114, 0.2405, 0.8187], ["O", 0.6504, 0.3181, 0.6231], ["O", 0.4115, 0.8688, 0.8597], ["Sm", 0.5989, 0.4741, 0.8788], ["O", 0.0767, 0.2218, 0.8327], ["O", 0.9269, 0.33, 0.9044], ["O", 0.5968, 0.7756, 0.7305], ["Hf", 0.1833, 0.8748, 0.811], ["O", 0.3899, 0.4198, 0.6907], ["O", 0.7702, 0.6161, 0.7247], ["O", 0.2045, 0.1749, 0.6654], ["O", 0.318, 0.9828, 0.9138], ["Hf", 0.2227, 0.775, 0.7073], ["Hf", 0.7753, 0.9551, 0.7082], ["O", 0.6301, 0.4607, 0.8313], ["O", 0.1971, 0.2846, 0.9016], ["O", 0.7842, 0.0275, 0.9074], ["Hf", 0.7545, 0.1752, 0.883], ["O", 0.9011, 0.9185, 0.7333], ["Hf", 0.309, 0.3328, 0.7656], ["O", 0.6545, 0.8326, 0.9649], ["O", 0.5014, 0.1969, 0.6747], ["Hf", 0.6717, 0.1933, 0.6536], ["O", 0.6063, 0.1245, 0.9136], ["O", 0.1733, 0.8378, 0.9659], ["O", 0.0438, 0.6972, 0.7348], ["O", 0.9251, 0.3756, 0.7933], ["Hf", 0.8525, 0.4866, 0.7078], ["O", 0.9197, 0.6088, 0.8505], ["O", 0.3125, 0.6723, 0.9639], ["Hf", 0.4111, 0.6825, 0.8765], ["O", 0.3564, 0.2556, 0.7999], ["O", 0.3054, 0.7239, 0.743], ["Hf", 0.1555, 0.556, 0.6532], ["O", 0.4472, 0.807, 0.9143], ["O", 0.0528, 0.6096, 0.6831], ["O", 0.6504, 0.5076, 0.6749], ["Hf", 0.2516, 0.7747, 0.9355], ["O", 0.3883, 0.4917, 0.8511], ["Hf", 0.6292, 0.9551, 0.9372], ["O", 0.7254, 0.0621, 0.7361], ["O", 0.3381, 0.6723, 0.6236], ["Hf", 0.122, 0.954, 0.6546], ["O", 0.8409, 0.1766, 0.6242], ["Sm", 0.5224, 0.6024, 0.8072], ["O", 0.6738, 0.3348, 0.7909], ["Hf", 0.2382, 0.2943, 0.8597], ["O", 0.9996, 0.0205, 0.9639], ["O", 0.833, 0.6519, 0.9643], ["O", 0.1862, 0.3427, 0.9627], ["Hf", 0.4755, 0.1623, 0.9392], ["O", 0.0932, 0.926, 0.781], ["O", 0.4903, 0.9989, 0.9644], ["Hf", 0.8498, 0.5254, 0.812], ["O", 0.0549, 0.6436, 0.9182], ["O", 0.7208, 0.0979, 0.7958], ["O", 0.51, 0.0859, 0.7578], ["Hf", 0.3609, 0.0194, 0.8715], ["O", 0.6208, 0.7491, 0.6785], ["O", 0.5129, 0.4978, 0.6244], ["O", 0.9146, 0.4018, 0.7381], ["O", 0.0105, 0.0255, 0.6233], ["Hf", 0.5158, 0.8305, 0.6525], ["O", 0.8402, 0.6598, 0.6199], ["Hf", 0.5099, 0.888, 0.7501], ["O", 0.6646, 0.013, 0.6725], ["O", 0.164, 0.8462, 0.6244], ["O", 0.8181, 0.3404, 0.6768], ["O", 0.2934, 0.4821, 0.7893], ["O", 0.3418, 0.1755, 0.623], ["O", 0.7826, 0.4754, 0.9016], ["O", 0.9634, 0.1179, 0.689], ["Hf", 0.5663, 0.943, 0.8261], ["O", 0.3294, 0.7213, 0.6757], ["Hf", 0.9338, 0.7795, 0.7548], ["O", 0.6508, 0.3095, 0.7257], ["Hf", 0.4519, 0.1398, 0.719], ["O", 0.2118, 0.9417, 0.6906], ["O", 0.1648, 0.3431, 0.6218], ["Hf", 0.7335, 0.6862, 0.6504], ["O", 0.76, 0.0556, 0.8487], ["Sm", 0.1274, 0.5279, 0.7663], ["O", 0.1988, 0.5827, 0.8753], ["O", 0.5116, 0.8128, 0.7907], ["Hf", 0.014, 0.1929, 0.6476], ["Hf", 0.1788, 0.2659, 0.7039], ["O", 0.4708, 0.5654, 0.9046], ["O", 0.6585, 0.8095, 0.6235], ["Hf", 0.8974, 0.2195, 0.8218], ["Hf", 0.4429, 0.3314, 0.6548], ["O", 0.5782, 0.1588, 0.8551], ["O", 0.4355, 0.9464, 0.7121], ["O", 0.3804, 0.2233, 0.8585], ["O", 0.8101, 0.6588, 0.7883], ["O", 0.8032, 0.1389, 0.9635], ["O", 0.0802, 0.6656, 0.8005], ["O", 0.2984, 0.1966, 0.7296], ["O", 0.4931, 0.4898, 0.7518], ["O", 0.3388, 0.1791, 0.9656], ["O", 0.9909, 0.4825, 0.9659], ["Hf", 0.9881, 0.5212, 0.8804], ["Hf", 0.7376, 0.2393, 0.7603], ["O", 0.6644, 0.33, 0.9633], ["O", 0.4716, 0.3159, 0.9154], ["O", 0.4979, 0.4989, 0.9654], ["O", 0.5196, 0.9923, 0.6247], ["Sm", 0.9947, 0.1766, 0.9335], ["Hf", 0.8548, 0.5099, 0.9425], ["O", 0.4035, 0.0058, 0.813], ["O", 0.1508, 0.3375, 0.7412], ["O", 0.0129, 0.5031, 0.6223]]}, "definitions": "The barrier for holes is the channel's valence edge less the insulator's, and that for electrons is the insulator's conduction edge less the channel's. By our own rule, the glass's valence edge passes over one filled level for every 20 anions, which in oxides usually puts it 0.2 to 0.7 eV under the highest, and with nitrogen can put it further. Its conduction edge passes over up to as many empty levels that are spread over fewer than ten atoms.", "run_times": ["r²SCAN and HSE06 on the channel's crystal in our DFT code (8 atoms): 8 s on 16 vCPUs (Intel Xeon).", "melt, quench and vibrations of the glass with PET-MAD, 6 runs (106 atoms): 2,158 to 2,263 s each on 4 vCPUs (AMD EPYC).", "r²SCAN relaxation of the glass in our DFT code, 6 runs (106 atoms): 263 to 581 s each on 16 vCPUs (Intel Xeon).", "levels of the glass in our DFT code, once with HSE06 and twice with dielectric-dependent PBE0, 6 runs (106 atoms): 691 to 991 s each on 16 vCPUs (Intel Xeon).", "melt and quench of the insulator on the channel with PET-MAD, 10 runs (286 atoms): 1,383 to 1,623 s each on 16 vCPUs (AMD EPYC).", "r²SCAN relaxation of the stack in our DFT code, 10 runs (382 atoms): 334 to 851 s each on 16 vCPUs (Intel Xeon)."]}